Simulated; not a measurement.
{"formula": "AgVO3", "space_group": "Cm", "property": "point defect", "of": {"defect": "F on O's site", "site": ["O", "2a", 0.2894, 0, 0.6247]}, "method": {"name": "r²SCAN supercell at one k-point, searched from several starting structures in PBEsol, relaxed in VASP, given its energies by single points in our DFT code, corrected for its size, and set against HSE06's band edges", "program": "VASP 6.6.1 for the supercells' structures, with our DFT code for their energies, our DFT code for the band edges and the permittivity, and pydefect 0.10.1 for the correction", "known_error": "Twenty donors' levels were 0.15 eV from measured ones on average, but the seven deeper than 0.1 eV were 0.4 off and the worst 1.4; formation energies were 0.5 eV off for Schottky and Frenkel pairs, nearly all in halides, and a like calculation of neutral oxygen vacancies was 0.8 eV off. All those tests but the oxygen vacancies' had VASP's energies for the supercells, and not our DFT code's. The cells weren't relaxed again in our DFT code, which would usually change the energies only slightly. A capture's relaxation and emission peak are more sensitive to that."}, "notes": ["Only the nearest neighbours are listed, so longer bonds may be left out. In such a compound of V, HSE06's gap may be too wide as well as too narrow, and the levels' depths err with it. The edges' error also passes into the formation energies of charged states, and of those with a shallow or localised carrier.", "The remaining notes are on the crystal's structure and ground state.", "r²SCAN puts Cu's and Ag's filled d levels too high, so such a compound's gap is typically 0.8 to 1.5 eV too narrow, and can close."], "caution": "Some of these results are doubtful; see the notes after them.", "structure": {"cell": {"a": 18.106, "b": 3.553, "c": 8.012, "beta": 104.64}, "sites": [["Ag", "2a", 0, 0, 0], ["Ag", "2a", 0.0988, 0, 0.7311], ["Ag", "2a", 0.2973, 0, 0.9079], ["Ag", "2a", 0.5508, 0, 0.3697], ["V", "2a", 0.2294, 0, 0.4303], ["V", "2a", 0.4205, 0, 0.6383], ["V", "2a", 0.6772, 0, 0.0944], ["V", "2a", 0.8719, 0, 0.3021], ["O", "2a", 0.1428, 0, 0.4645], ["O", "2a", 0.2005, 0, 0.1529], ["O", "2a", 0.2894, 0, 0.6247], ["O", "2a", 0.3601, 0, 0.3651], ["O", "2a", 0.4279, 0, 0.8517], ["O", "2a", 0.5129, 0, 0.6302], ["O", "2a", 0.5852, 0, 0.104], ["O", "2a", 0.6712, 0, 0.8814], ["O", "2a", 0.7389, 0, 0.3607], ["O", "2a", 0.8126, 0, 0.1024], ["O", "2a", 0.8989, 0, 0.575], ["O", "2a", 0.9587, 0, 0.27]], "relaxed_in": "r²SCAN", "starting_structure": "a calculated one from the Materials Project"}, "values": {"host_band_gap_eV": 2.85, "stable_charges": [1, 0], "further_charges_may_be_stable": true, "transition_levels": [{"charges": "+1/0", "above_valence_band_eV": 1.68, "below_conduction_band_eV": 1.17}], "formation_energy_with_fermi_level_at_valence_band_top_eV": {"+1": -1.22, "0": 0.47}, "formation_energy_with_fermi_level_in_mid_gap_eV": 0.21, "growth_for_these_energies": {"chemical_potentials_from_elements_at_0_K_eV": {"F": -2.54, "O": -1.05}, "in_equilibrium_with": ["elemental Ag", "solid AgV₃O₈ from the Materials Project", "solid Ag₂F from the Materials Project"]}, "unpaired_electrons": {"+1": 0, "0": 1}, "capture_of_a_carrier": {"charge_before": 0, "captures": "hole", "zero_phonon_line_eV": 1.68, "relaxation_energy_eV": 0.55, "mean_phonon_energy_meV": 76, "huang_rhys_factor": 7.3, "classical_barrier_to_nonradiative_capture_eV": 0.58, "emission_peak_if_radiative_eV": 1.13, "emission_width_at_300_K_eV": 0.51}}, "ground_state": {"method": "r²SCAN", "program": "our DFT code", "energy_above_hull_meV_per_atom": 0, "magnetic_order": "none"}, "notes_on_the_results": {"notes": ["Charges from +1 to −1 were calculated, in a supercell of 80 atoms whose images lie 10.5 Å apart. There, at one mean-value k-point, away from Γ, VASP relaxed eleven defect structures with PBEsol, and then, with r²SCAN, the best at each charge that the defect held. A relaxation stops, often at its first step in the second functional, once it is predicted to gain under 4 meV more in the first or 8 meV in the second, and that gain is counted. One that runs out of steps may have up to 50 meV left. The size correction (after Kumagai and Oba) uses a static permittivity of 11 to 22 by axis. Of three sites it is on the one that is lowest at a charge of +1, by 0.20 and 0.44 eV in PBEsol. Its other charges were started only there, and on another site its levels may differ. Of the twelve sites that O has, only three were calculated.", "Aligned by the mean electrostatic potential, HSE06's valence-band top lies 0.70 eV below r²SCAN's, and its conduction-band bottom 0.45 eV above r²SCAN's, whose gap is 1.70 eV with the supercell's settings. Unless it is said below, a deep level stays put while those edges move, so its depth changes by that edge's shift.", "The formation energies and levels are from single points in our DFT code with r²SCAN, at the same k-point, on the structures that VASP relaxed: the perfect cell's and the defect's at charges of +1, 0 and −1. The elements' energies are our DFT code's too, as the chemical potentials are. The structures, the spins, the orbitals that decide which states count and the relaxation that follows a capture are VASP's. So are r²SCAN's own gap and band edges above, and the energy by which the perfect crystal traps a carrier, which therefore compares only roughly with the energies here.", "At a charge of +1, it has 1 V at 1.83 Å, where O had 1 V at 1.66 Å. At a charge of 0, with one unpaired electron and 78% of the atoms' spin on one V, it has 1 V at 1.90 Å, where O had 1 V at 1.66 Å.", "By these energies the crystal can't form from O₂ at 1000 K and 1 bar (−1.10 eV for O), so the growth that needs the least of that gas is taken, whether or not it is the best.", "At a charge of 0 the defect can capture a hole from the valence-band top, which frees 1.68 eV. The atoms then move, by 1.5 amu^½ Å in mass-weighted distance, and give 0.55 eV to phonons, so the emission peaks at 1.13 eV. Of that relaxation, 0.18 eV is the correction for the cell's size, mostly for the ions' polarisation beyond it. The motion and its forces are only those within the cell. By the forces that set off that motion, the phonons' mean energy is 76 meV, and so the Huang–Rhys factor is 7.3. That makes the band 0.48 eV wide at half its height in the cold, and 0.51 eV at 300 K. The two states' parabolas cross 0.58 eV up, which is the classical barrier to capture without light. Any error in HSE06's gap passes into these energies. Stiff modes rule the phonons' mean energy, so the Huang–Rhys factor is a lower bound. The hole is taken from its band's edge, though by this method it first traps itself in this crystal, by perhaps 0.25 eV, which would lower the zero-phonon line by as much. In our tests in GaN, this method's emission peaks were 0.15 to 0.9 eV too low.", "At a charge of −1 the extra electrons spread widely from each of the search's usual starting structures that settled in PBEsol, whose conduction band lies too low. So three distorted starting structures were relaxed again at a k-point where that band lies 0.05 eV higher. None gave a settled structure with those electrons localised in the gap. A DX centre isn't ruled out.", "With the Fermi level at the valence-band top, the formation energy is 4.35 eV at a charge of −1. By these runs that charge is never stable, and in a larger cell the defect may not keep it.", "With the Fermi level less than 1.22 eV above the valence-band top its energy is below zero, so it would form until it had pushed the Fermi level back."]}, "run_times": {"this_property": ["Our DFT code, r²SCAN single point, 5 runs: from 25 s (20 atoms, 60 k-points) to 81 s (80 atoms, 1 k-point, spin-polarised) on 4 vCPUs, summing to 3.6 min.", "Our DFT code, HSE06 single point with band energies (20 atoms, 60 k-points, bands at 4 k-points): 3.6 min on 16 vCPUs (AMD EPYC).", "Our DFT code, r²SCAN single point with band energies (20 atoms, 96 k-points, bands at 4 k-points): 27 s on 4 vCPUs (AMD EPYC).", "Our DFT code, r²SCAN DFPT Γ-point phonons, permittivity and Born charges with their ground state (20 atoms, 80 k-points, further k-points of its own for the field's response): 7 s on one H100 GPU.", "pydefect, finite-size charge corrections, 13 runs: 2 to 4 s each on 4 vCPUs, summing to 35 s.", "Its runs, timed or not, include those on the perfect crystal, and any on an element, but not those behind its hull of competing phases."]}}